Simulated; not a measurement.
{"formula": "Cs2MnP2O7", "space_group": "Pnma", "property": "Bader charges", "method": {"name": "r²SCAN+U (U = 1.7 eV on Mn), with Bader's analysis of the density", "program": "our DFT code", "known_error": "In our tests on over 100 crystals, our DFT code's and VASP's mean charges of an element differed by 0.01 e in the median, and by about 0.3 e at most, in perchlorates, where our DFT code's match a calculation with all the electrons."}, "notes": ["A Bader charge is not an oxidation state: in a salt it's usually smaller, and in an alloy it also counts how the atoms share the space.", "Our own script averages the atoms' charges, and gives any maximum of the density on a bond between two like atoms of a non-metal or metalloid to those atoms.", "The remaining notes are on the crystal's structure and ground state.", "In our tests on oxides of divalent Mn or Ni, the gap in r²SCAN with a U was mostly too narrow, by up to 1.8 eV.", "r²SCAN+U can choose the wrong magnetic order, or give one to a crystal that really has none."], "structure": {"cell": {"a": 16.363, "b": 5.412, "c": 9.879}, "sites": [["Cs", "4c", 0.0801, 0.25, 0.1531], ["Cs", "4c", 0.3867, 0.25, 0.0275], ["Mn", "4c", 0.3134, 0.25, 0.3896], ["P", "4c", 0.0847, 0.25, 0.7727], ["P", "4c", 0.2593, 0.25, 0.7267], ["O", "4c", 0.0141, 0.25, 0.6754], ["O", "4c", 0.1656, 0.25, 0.6719], ["O", "4c", 0.3102, 0.25, 0.5983], ["O", "8d", 0.0922, 0.0157, 0.8571], ["O", "8d", 0.229, 0.5164, 0.3102]], "relaxed_in": "r²SCAN+U (U = 1.7 eV on Mn)", "starting_structure": "a calculated one from the Materials Cloud three-dimensional crystals database, as copied in the data set Massive Atomic Diversity"}, "values": {"mean_charges_e": {"Cs": 0.9, "Mn": 1.59, "P": 3.85, "O": -1.59}, "mean_basin_volumes_Å3": {"Cs": 36.7, "Mn": 11.6, "P": 2.9, "O": 17.4}}, "ground_state": {"method": "r²SCAN+U", "program": "our DFT code", "energy_above_hull_meV_per_atom": 0, "magnetic_order": "antiferromagnetic"}, "notes_on_the_results": {"notes": ["The basins leave out 3% of the cell, where the density is under 0.001 electrons per bohr³."]}, "run_times": {"this_property": ["Our DFT code, r²SCAN+U single point with Bader charges (96 atoms, 24 k-points, spin-polarised): 7.8 min on 16 vCPUs (AMD EPYC)."]}}